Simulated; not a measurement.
{"formula": "Ta6W5Cr", "space_group": "Immm", "property": "Bader charges", "method": {"name": "r²SCAN, with Bader's analysis of the density", "program": "our DFT code", "known_error": "In our tests on over 100 crystals, our DFT code's and VASP's mean charges of an element differed by 0.01 e in the median, and by about 0.3 e at most, in perchlorates, where our DFT code's match a calculation with all the electrons."}, "notes": ["Sites are numbered by element in the order of the structure's list, and are given only where an element's atoms differ by 0.05 e or more.", "A Bader charge is not an oxidation state: in a salt it's usually smaller, and in an alloy it also counts how the atoms share the space.", "Our own script averages the atoms' charges, and gives any maximum of the density on a bond between two like atoms of a non-metal or metalloid to those atoms.", "Electrons between the atoms, as in an electride, count as an atom's unless the density has a maximum there.", "The values leave out spin–orbit coupling.", "The remaining notes are on the crystal's structure and ground state.", "r²SCAN puts the magnetic metals Cr, Fe and Co too low in energy beside many of their compounds, so one that has been made can seem unstable, most of all where that element is among its competing phases.", "r²SCAN can give a metal moments that are too large, or that the real one lacks, and can choose the wrong order."], "structure": {"cell": {"a": 4.546, "b": 6.427, "c": 13.668}, "sites": [["Ta", "4g", 0, 0.2487, 0], ["Ta", "8l", 0, 0.2506, 0.333], ["W", "2b", 0, 0.5, 0.5], ["W", "4i", 0, 0, 0.1669], ["W", "4j", 0.5, 0, 0.3362], ["Cr", "2c", 0.5, 0.5, 0]], "relaxed_in": "r²SCAN", "starting_structure": "a calculated one from the Alexandria database"}, "values": {"mean_charges_e": {"Ta": 0.65, "W": -0.8, "Cr": 0.07}, "charges_of_unlike_sites_e": {"Ta1": 0.62, "Ta2": 0.67, "W1": -0.88, "W2": -0.69, "W3": -0.87}, "mean_basin_volumes_Å3": {"Ta": 15.0, "W": 19.2, "Cr": 13.4}}, "ground_state": {"method": "r²SCAN", "program": "our DFT code", "energy_above_hull_meV_per_atom": 31, "magnetic_order": "antiferromagnetic"}, "run_times": {"this_property": ["Our DFT code, r²SCAN single point with Bader charges (24 atoms, 288 k-points, spin-polarised): 1.8 min on 16 vCPUs (AMD EPYC)."]}}